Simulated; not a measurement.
{"formula": "C9H17NO6", "space_group": "P2_1", "property": "orbital make-up of the electronic states", "method": {"name": "r²SCAN+rVV10, with Löwdin's projections of the states", "program": "our DFT code", "known_error": "In our tests on 61 crystals, our DFT code and VASP agreed within 0.05 eV on a centre and 1 point on a share nine times in ten, but another choice of orbitals often changes a share by 10 to 60% of itself, and typically moves a centre by 0.1 eV, or by 0.3 for an early metal's d and 0.7 for a metal's p."}, "notes": ["Our DFT code projects the states on free atoms' orbitals, made orthogonal by Löwdin's method, and our own script averages over energy, so counts and shares are approximate.", "A shell's centre is the mean energy of the middle 80% of its filled states, over all its element's atoms, and its marks are the means around their 10% and 90% points. Its count includes its share of the bonds, so a formally empty shell has one too.", "Energies are from the valence-band top, and states are counted down to −12 eV. A shell may have gaps between its marks, so its centre is a mean and needn't be a level. Weight in a distant band can pull a mark far out, and the centre too.", "The shares of the highest filled and the lowest empty state are means over any states that are degenerate with them. Those within 0.3 eV can differ, since a flatter band nearby can outweigh that state.", "The rest of the states lies in shells that aren't named, such as most elements' outer s, or in no orbital, as between the atoms.", "The remaining notes are on the crystal's structure and ground state.", "The gap in r²SCAN+rVV10 is typically 20 to 30% too narrow, by our tests."], "caution": "Some of these results are doubtful; see the notes after them.", "values": {"filled_shells": {"C 2p": {"electrons_per_atom": 2.7, "centre_eV": -4.68, "lower_mark_eV": -8.8, "upper_mark_eV": -2.0}, "H 1s": {"electrons_per_atom": 0.6, "centre_eV": -5.27, "lower_mark_eV": -10.1, "upper_mark_eV": -2.0}, "O 2p": {"electrons_per_atom": 4.7, "centre_eV": -3.18, "lower_mark_eV": -7.6, "upper_mark_eV": -0.4}, "N 2p": {"electrons_per_atom": 3.7, "centre_eV": -6.58, "lower_mark_eV": -9.6, "upper_mark_eV": -3.0}}, "shares_within_0.3_eV_of_the_valence_band_top_percent": {"O 2p": 80, "C 2p": 14, "H 1s": 2, "the rest": 3}, "shares_within_0.3_eV_of_the_conduction_band_bottom_percent": {"C 2p": 52, "O 2p": 33, "H 1s": 8, "the rest": 7}, "shares_of_the_highest_filled_state_percent": {"O 2p": 77, "C 2p": 18, "H 1s": 1, "the rest": 5}, "shares_of_the_lowest_empty_state_percent": {"C 2p": 51, "O 2p": 33, "H 1s": 9, "the rest": 7}}, "structure": {"cell": {"a": 4.753, "b": 16.596, "c": 6.528, "beta": 100.17}, "sites": [["C", "2a", -0.0043, 0, 0.2724], ["C", "2a", 0.0178, 0.7551, 0.1664], ["C", "2a", 0.0573, 0.1655, 0.8216], ["C", "2a", 0.1327, 0.9499, 0.6321], ["C", "2a", 0.1987, 0.2051, 0.1763], ["C", "2a", 0.2927, 0.1525, 1.0103], ["C", "2a", 0.2481, 0.9758, 0.4371], ["C", "2a", 0.3817, 0.9345, 0.8086], ["C", "2a", 0.4237, 0.2219, 0.3662], ["H", "2a", 0.0079, 0.1789, 0.2217], ["H", "2a", 0.0471, 0.8136, 0.8837], ["H", "2a", 0.0157, 1.0018, 0.6791], ["H", "2a", 0.0774, 0.2933, 0.7284], ["H", "2a", 0.1276, 0.628, 0.1647], ["H", "2a", 0.1218, 0.1506, 0.6741], ["H", "2a", 0.2319, 0.3979, 0.4794], ["H", "2a", 0.3229, 0.0899, 0.0583], ["H", "2a", 0.2465, 0.7671, 0.1961], ["H", "2a", 0.2765, 0.318, 0.0553], ["H", "2a", 0.2168, 0.4747, 1.0115], ["H", "2a", 0.3376, 0.2575, 0.4811], ["H", "2a", 0.38, 0.9093, 0.2231], ["H", "2a", 0.3805, 0.0296, 0.4763], ["H", "2a", 0.4996, 0.1738, 0.9798], ["H", "2a", 0.395, 0.7548, 0.6746], ["H", "2a", 0.4973, 0.6646, 0.5642], ["O", "2a", 0.0276, 0.4576, 0.8978], ["O", "2a", 0.0444, 0.3815, 0.4025], ["O", "2a", 0.1635, 0.5544, 0.6945], ["O", "2a", 0.3943, 0.8706, 0.9129], ["O", "2a", 0.4158, 0.9127, 0.3743], ["O", "2a", 0.4371, 0.491, 0.1621], ["N", "2a", 0.1015, 0.2805, 0.0537]], "relaxed_in": "r²SCAN+rVV10", "starting_structure": "a measured one from the Crystallography Open Database"}, "ground_state": {"method": "r²SCAN+rVV10", "program": "our DFT code", "energy_above_hull_meV_per_atom": 132, "magnetic_order": "none"}, "notes_on_the_results": {"notes": ["What a shell has below the lowest energy that is counted, as in the 2s bands of N, O and F, is left out, so its count can be short. That limit may run through a band here, so the marks and centres of H 1s may depend on it.", "The remaining notes are on the crystal's structure and ground state.", "Its volume ends 7% smaller than in the measured structure from which it began. The calculation leaves out thermal and zero-point expansion."]}, "run_times": {"this_property": ["Our DFT code, r²SCAN+rVV10 single point with density of states (66 atoms, 72 k-points, 432-point k-mesh for the density of states): 3.9 min on 16 vCPUs (AMD EPYC)."]}}